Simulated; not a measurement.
{"formula": "BaSr(SeO3)2", "space_group": "R-3", "property": "Seebeck coefficient against doping and temperature", "of": {"carriers": "holes"}, "method": {"name": "Boltzmann equation at a constant relaxation time, on HSE06's bands with spin–orbit coupling, as our own script fitted them to its levels and r²SCAN's", "program": "The DFT code and BoltzTraP2 26.3.1", "known_error": "In our only tests with gaps over 1 eV in r²SCAN, on three oxides and TiCoSb, whose gaps reach 2.2 eV, it fell short of all 14 measured coefficients, typically by a third."}, "notes": ["BoltzTraP2 interpolated the bands from 252 k-points that symmetry leaves distinct, and misses further points near the edges by about 1 meV.", "Each mass is that of one parabolic band with as many holes and the same conductivity or Seebeck coefficient.", "The values without an axis are for grains of all orientations side by side.", "While one sign of carrier conducts, the coefficient depends on how the relaxation time changes with energy, and not on its length. The second set of values has scattering in proportion to the density of states, which in doped crystals missed measurements by more, nearly always falling short, and sometimes had the wrong sign.", "The highest power factor is sought among the dopings of 10¹⁷ to 10²¹ per cm³ that give the coefficient the carriers' own sign, and leave the Fermi level within 0.5 eV of the gap.", "Doping only moves the Fermi level in the static crystal's bands, which is crude at 10²¹ per cm³. Phonon drag and polarons are left out, and whether the crystal can be so doped or so heated isn't calculated.", "The remaining notes are on the crystal's structure and ground state.", "The gap in r²SCAN is typically 20 to 30% too narrow, by our tests."], "values": {"net_doping_per_cm3": [1e+18, 1e+19, 1e+20, 1e+21], "seebeck_coefficient_microvolt_per_K": {"300 K": [626, 428, 234, 77], "600 K": [709, 511, 314, 131], "900 K": [752, 554, 356, 164]}, "seebeck_coefficient_with_scattering_by_density_of_states_microvolt_per_K": {"300 K": [578, 380, 190, 41], "600 K": [659, 460, 264, 82], "900 K": [705, 507, 309, 120]}, "seebeck_coefficient_by_axis_microvolt_per_K": {"a": {"300 K": [638, 440, 246, 86], "600 K": [721, 523, 326, 139], "900 K": [763, 564, 366, 173]}, "c": {"300 K": [620, 422, 229, 71], "600 K": [703, 504, 308, 126], "900 K": [747, 548, 351, 159]}}, "conductivity_over_relaxation_time_1e18_per_ohm_m_s": {"300 K": [0.012, 0.12, 1.2, 11], "600 K": [0.011, 0.11, 1.1, 9.3], "900 K": [0.0088, 0.087, 0.86, 7.6]}, "conductivity_over_relaxation_time_by_axis_1e18_per_ohm_m_s": {"a": {"300 K": [0.0058, 0.058, 0.59, 5.9], "600 K": [0.0056, 0.056, 0.56, 5.2], "900 K": [0.0048, 0.048, 0.48, 4.4]}, "c": {"300 K": [0.025, 0.25, 2.5, 20], "600 K": [0.021, 0.21, 2.0, 17], "900 K": [0.017, 0.17, 1.6, 14]}}, "fermi_level_below_the_valence_band_top_eV": {"300 K": [-0.13, -0.07, 0.0, 0.12], "600 K": [-0.31, -0.19, -0.06, 0.09], "900 K": [-0.51, -0.34, -0.15, 0.05]}, "conductivity_mass_in_electron_masses": {"300 K": [2.3, 2.3, 2.3, 2.6], "600 K": [2.6, 2.6, 2.7, 3.0], "900 K": [3.2, 3.2, 3.3, 3.7]}, "seebeck_mass_in_electron_masses": {"300 K": [2.8, 2.8, 2.8, 2.7], "600 K": [2.7, 2.7, 2.6, 2.5], "900 K": [2.5, 2.5, 2.5, 2.3]}, "highest_power_factor_over_relaxation_time_1e10_W_per_m_K2_s": {"300 K": 8.0, "600 K": 17, "900 K": 21}, "doping_at_that_power_factor_per_cm3": {"300 K": 3e+20, "600 K": 6e+20, "900 K": 8e+20}, "seebeck_coefficient_at_that_power_factor_microvolt_per_K": {"300 K": 146, "600 K": 168, "900 K": 183}, "gap_of_these_bands_eV": 5.66}, "structure": {"cell": {"a": 5.862, "c": 18.12}, "sites": [["Ba", "3a", 0, 0, 0], ["Sr", "3b", 0, 0, 0.5], ["Se", "6c", 0, 0, 0.2084], ["O", "18f", 0.034, 0.2795, 0.2475]], "relaxed_in": "r²SCAN", "starting_structure": "a calculated one from the Alexandria database"}, "ground_state": {"method": "r²SCAN", "program": "dft", "energy_above_hull_meV_per_atom": 95, "magnetic_order": "none"}, "notes_on_the_results": {"notes": ["The bands are r²SCAN's, corrected by a fit to HSE06's own levels at 44 k-points. Near the edges the fit misses a point that is left out of it by about 2 meV, on average.", "The bands have a gap of 5.66 eV, against a gap of 4.71 eV in r²SCAN with spin–orbit coupling.", "Within 0.3 eV of their top, the valence bands have maxima at the zone-boundary point k = (0, 0, 1.5) (one valley). Here k is in the reciprocal axes of the conventional cell. Valleys with a barrier of under 15 meV between them count as one."]}, "run_times": {"this_property": ["r²SCAN+SOC single point with band energies, 4 runs (10 atoms, 4×4×4 k-mesh): from 4 s (bands at 5 k-points) to 57 s (bands at 128 k-points) on 16 vCPUs, summing to 90 s.", "Gaussian-process model of a hybrid's correction to the bands, 3 runs: 1 s each on 4 vCPUs (AMD EPYC), summing to 3 s.", "HSE06+SOC single point with band energies, 2 runs (10 atoms, 25 k-points, light settings): 1.8 min (bands at 17 k-points) and 3.7 min (bands at 22 k-points) on 16 vCPUs (Intel Xeon).", "BoltzTraP2, band interpolation and Boltzmann transport (10 atoms, 7 bands, 252 irreducible k-points): 6 s on 4 vCPUs (AMD EPYC).", "BoltzTraP2, band interpolation and search for valleys (10 atoms, 7 bands, 252 irreducible k-points): 3 s on 4 vCPUs (AMD EPYC).", "Together these used 1.9 vCPU-hours."]}}